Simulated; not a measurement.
{"formula": "La2Pd4ZnGe3", "space_group": "P-4m2", "property": "electric field gradients and quadrupole couplings", "method": {"name": "r²SCAN", "program": "our DFT code", "known_error": "In our tests on 74 crystals, 83 quadrupole couplings of various elements lay typically 10% from the measured ones, and within 25% four times in five, though small ones can be far off."}, "notes": ["The gradients are for atoms at rest. Vzz is the tensor's principal value of largest size. A coupling is the size of eQVzz/h, for the isotope's tabulated quadrupole moment Q (Stone, IAEA, INDC(NDS)-0833, 2021). A site's number counts its element's sites in the structure's order."], "caution": "Some of these results are doubtful; see the notes after them.", "structure": {"cell": {"a": 4.378, "c": 10.109}, "sites": [["La", "2g", 0, 0.5, 0.2508], ["Pd", "1a", 0, 0, 0], ["Pd", "1b", 0.5, 0.5, 0], ["Pd", "2g", 0, 0.5, 0.6249], ["Zn", "1c", 0.5, 0.5, 0.5], ["Ge", "1d", 0, 0, 0.5], ["Ge", "2g", 0, 0.5, 0.8709]], "relaxed_in": "r²SCAN", "starting_structure": "a calculated one from the Alexandria database"}, "values": {"sites": {"La": {"Vzz_1e21_V_per_m2": -2.98, "asymmetry": 0.18, "Vzz_axis": "at right angles to c", "isotope": "139La", "quadrupole_coupling_size_MHz": 14.8, "highest_NQR_line_MHz": 3.17}, "Pd1": {"Vzz_1e21_V_per_m2": 1.86, "asymmetry": 0.0, "isotope": "105Pd", "quadrupole_coupling_size_MHz": 29.7, "highest_NQR_line_MHz": 8.9}, "Pd2": {"Vzz_1e21_V_per_m2": 2.22, "asymmetry": 0.0, "isotope": "105Pd", "quadrupole_coupling_size_MHz": 35.4, "highest_NQR_line_MHz": 10.6}, "Pd3": {"Vzz_1e21_V_per_m2": 9.14, "asymmetry": 0.36, "isotope": "105Pd", "quadrupole_coupling_size_MHz": 146, "highest_NQR_line_MHz": 42.7}, "Zn": {"Vzz_1e21_V_per_m2": 3.27, "asymmetry": 0.0, "isotope": "67Zn", "quadrupole_coupling_size_MHz": 9.65, "highest_NQR_line_MHz": 2.9}, "Ge1": {"Vzz_1e21_V_per_m2": -4.02, "asymmetry": 0.0, "isotope": "73Ge", "quadrupole_coupling_size_MHz": 19.1, "highest_NQR_line_MHz": 3.18}, "Ge2": {"Vzz_1e21_V_per_m2": -0.56, "asymmetry": 0.7, "isotope": "73Ge", "quadrupole_coupling_size_MHz": 2.65, "highest_NQR_line_MHz": 0.424}}}, "ground_state": {"method": "r²SCAN", "program": "our DFT code", "energy_above_hull_meV_per_atom": 14, "magnetic_order": "none"}, "notes_on_the_results": {"notes": ["The gradient at Pd1, Pd2 and Pd3 is what is left of large parts that cancel. In our repeats of gradients over 0.3 × 10²¹ V/m² that passed our other checks, our DFT code's and VASP's sizes differed by over a quarter at 3 of 36 sites of Pd and 12 of 55 of Pt.", "At Pd1, Pd2, Pd3, Zn, Ge1 and Ge2, a coarser mesh of k-points may change the gradient by up to a quarter, or by 0.04 × 10²¹ V/m² where it is small."]}, "run_times": {"this_property": ["Our DFT code, r²SCAN single point with electric field gradients (10 atoms, 2,028 k-points): 29 s on 16 vCPUs (AMD EPYC).", "Our DFT code, r²SCAN single point with electric field gradients (10 atoms, 968 k-points): 60 s on 4 vCPUs (AMD EPYC).", "Together these used 12 vCPU-minutes."]}}